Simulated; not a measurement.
{"formula": "Rb3VF6", "space_group": "C2/m", "property": "band gap and magnetic moments under pressure", "method": {"name": "r²SCAN+U (U = 1 eV on V), from cells of slightly less and more volume with the shape and atoms relaxed, at 0 K", "program": "dft", "known_error": "In our tests of r²SCAN on nine mostly stiff crystals without moments, the gap's dE/d ln V was on average 1.0 eV from the measured one and its dE/dP 7 meV per GPa, though a soft crystal's error per GPa can be many times that, and those tests say nothing of a magnet's slopes."}, "notes": ["The remaining notes are on the crystal's structure and ground state.", "In our tests on five chlorides and bromides, the gap in r²SCAN with a U was up to 1.5 eV too narrow. We have tested no fluoride, whose gap may be several eV too narrow.", "r²SCAN+U can choose the wrong magnetic order, or give one to a crystal that really has none.", "With a U, an order of the d orbitals can distort a crystal far more than it really does."], "caution": "Some of these results are doubtful; see the notes after them.", "values": {"gap_slope_with_pressure_meV_per_GPa": -7.6, "gap_slope_with_log_volume_eV": 0.28, "least_direct_gap_slope_with_log_volume_eV": 0.28, "log_moment_slope_with_log_volume": 0.02, "hydrostatic_bulk_modulus_GPa": 36.3}, "structure": {"cell": {"a": 10.83, "b": 6.266, "c": 6.544, "beta": 123.47}, "sites": [["Rb", "2a", 0, 0, 0], ["Rb", "4i", 0.2405, 0, 0.732], ["V", "2d", 0, 0.5, 0.5], ["F", "4i", 0.2973, 0, 0.2128], ["F", "8j", 0.0514, 0.2805, 0.3477]], "relaxed_in": "r²SCAN+U (U = 1 eV on V)", "starting_structure": "a calculated one from the Materials Cloud three-dimensional crystals database, as copied in the data set Massive Atomic Diversity"}, "ground_state": {"method": "r²SCAN+U", "program": "dft", "energy_above_hull_meV_per_atom": 0, "band_gap_eV": 1.88, "magnetic_order": "ferromagnetic", "kind_of_order_is_decided_in_this_method": false}, "notes_on_the_results": {"notes": ["With 2% less and more volume (steps of 0.02 in ln V), and the shape and atoms relaxed, in the same magnetic order, the pressure changes by +0.76 and −0.69 GPa, which is a bulk modulus of 36.3 GPa. Each 1% of volume changes a by 0.37%, b by 0.45% and c by 0.18%, and the angles too.", "The r²SCAN+U gap changes by −6 meV when squeezed and by +5 meV when stretched, so dE/d ln V is 0.28 eV and dE/dP is −7.6 meV per GPa.", "The gap stays direct, so the least direct gap has nearly the same slope.", "The integral of the spin density's size, which is 0.21 μB per atom, changes by −0.03% when squeezed and by +0.03% when stretched, so d ln m/d ln V is 0.02. The net moment doesn't change.", "Its elastic constants didn't settle whether the structure is mechanically stable, and these results are for it with its symmetry kept.", "A slope of under 1 eV in the volume is within the method's error, so even its sign is unsure.", "The remaining notes are on the crystal's structure and ground state.", "The crystal's relaxation moved far from the starting structure.", "The crystal's relaxation began in space group Fm-3m with 10 atoms in the primitive cell, and didn't keep that symmetry.", "The magnetic order is undecided, since the lowest states are too close to rank with confidence."]}, "run_times": {"this_property": ["r²SCAN+U relaxation in a fixed cell, 9 runs (10 atoms, 192 k-points, spin-polarised): from 13 s (1 step) to 79 s (4 steps) on 16 vCPUs (AMD EPYC), summing to 4.1 min.", "r²SCAN+U single point with band energies, 3 runs (10 atoms, 192 k-points, spin-polarised): from 11 s to 16 s (both of those: bands at 74 k-points) on 16 vCPUs (AMD EPYC), summing to 39 s.", "Together these used 76 vCPU-minutes."]}}